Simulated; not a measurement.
{"what": "Modifying a surface, as before an etch: added Cl, on bare ZrN(100)", "coverage": "12 Cl atoms in the cell, which is 14.3 per nm², or 3/2 for each (1×1) cell of the unreconstructed face", "series": "The coverage changes, through 1, 2, 4, 6, 8, 12 and 16 in the cell.", "method": "Plane-wave PAW DFT in our DFT code, with a smooth cutoff centred on 570 eV, a shifted 4×4 mesh, a dipole correction, and Gaussian smearing of 0.2 eV, extrapolated to zero. Slabs and gases were relaxed in r²SCAN+rVV10. RPBE and rev-vdW-DF2 are single points on the r²SCAN+rVV10 structures and lattice, and of those only rev-vdW-DF2 has dispersion. The cell keeps the untreated lattice, so a modified layer can be strained. Energies have no zero-point, thermal or spin–orbit terms, and none is a barrier. Each slab's energy had a search for lower electronic states, spin-polarised ones included. Each gas is the lowest of a few shapes, in each functional's own lowest spin, which needn't be the measured ground state.", "starting_surface": "Zr₃₂N₃₂, over 83.8 Å². The slab was cut from the bulk crystal, with 4 atomic layers. The lowest 2 are held at the bulk's places.", "search": "Basin hopping with short anneals, on the learned potentials PET-MAD-XS and PET-MAD-S (1.6), which have no spin, tried 14,659 structures, with the added atoms on the surface, in its bonds and beneath it. From the lowest, 200 more were tried on another learned potential. The lowest structures on like materials and with other added elements were also tried here, first on a learned potential. The surface's own atoms could move, but none was added or lost. A structure didn't count if a molecule had come off, if two like added atoms had bonded, if one lay among the held atoms, or if it stood over 6 Å above the starting top. DFT calculated 21 of them and relaxed 7, with PET-MAD-S choosing the optimiser's steps. DFT ranked them without spin, apart from the few that had a search for lower states, and then tried 19 of the others again with spin. The lowest in this cell needn't be the real surface's form, nor one that it can reach.", "known_errors": "This surface's values haven't been checked against measurements. On elemental metals, r²SCAN+rVV10 overbound 14 measured adatoms by a mean 12% of their bonds (0.41 eV), and RPBE erred by 5%. Against nine measured enthalpies of reactions among main-group gases, the bare electronic energies were off by a mean 2% (0.16 eV) in r²SCAN+rVV10, 8% in RPBE, 5% in rev-vdW-DF2 and 2% in HSE06. Against four of tungsten's fluorides, which also lack spin–orbit coupling, r²SCAN+rVV10 overbound by a mean 7% (0.9 eV). Removal energies haven't been checked against measurements, and aren't etch rates. They can jump by several eV between coverages, with how well the hole heals. Of about 1,600 whose remaining atoms another calculation also reached, a fifth were over 10% lower with the rest in its lowest known form. RPBE's removal energies can be far below the others'. In one test each on Si, TiN and HfO₂, relaxing the slabs in RPBE at its own volume raised them by 1, 5 and 19% (up to 0.65 eV), which closed under a fifth of that difference. A second search, twice as hard and from another seed, ended over 0.05 eV a cell above or below the first in 3 of 78 plain overlayers, and in 33 of 76 rebuilt layers. Those 33 differed by a median 3% of the mean reaction energy (0.04 eV), and four by over 10%. On the same structures and one k-point, VASP differed from our DFT code by a mean 0.7% in both 173 reaction energies (0.01 eV) and 100 removal energies (0.03 eV). Lower structures can still have been missed. A rebuilt layer's shift of levels depends on the structure that its search ended in, which all the methods share. In 76 such layers a second search moved it by a mean 22% (0.24 eV) in r²SCAN+rVV10, and by up to 2 eV, with a change of sign. It moved 78 plain overlayers' shifts by a mean 4%, and seven of those by 0.05 to 0.5 eV.", "doubts": ["Some of these results are doubtful; see the notes after them."], "lowest_structure_in_r²SCAN+rVV10": "Back bonds broken in the cell: 10. Added atoms that lie beneath a neighbour: 5. Atoms other than H, N, O, S and halogens that lie over 1.2 Å from the starting places that they best match: 2 Zr (up to 6.4 Å; 2 lifted by over 1.5 Å, and at most 4.4).", "reaction_energies_eV (negative is downhill)": [{"reaction": "1/2 Cl₂(g) → Cl(surface)", "mean_from_the_starting_surface": {"r²SCAN+rVV10": -2.47, "RPBE": -1.89, "rev-vdW-DF2": -2.14}, "methods_on_its_sign": "they agree", "mean_from_8_to_12_in_the_cell": {"r²SCAN+rVV10": -1.49, "RPBE": -1.34, "rev-vdW-DF2": -1.2}}, {"reaction": "Cl(g) → Cl(surface)", "mean_from_the_starting_surface": {"r²SCAN+rVV10": -3.78, "RPBE": -3.18, "rev-vdW-DF2": -3.56}, "methods_on_its_sign": "they agree"}, {"reaction": "HCl(g) → Cl(surface) + 1/2 H₂(g)", "mean_from_the_starting_surface": {"r²SCAN+rVV10": -1.51, "RPBE": -0.98, "rev-vdW-DF2": -1.28}, "methods_on_its_sign": "they agree"}], "taking_off_an_atom": {"about": "The energy to take one atom of the surface into the gas, alone or with ligands from within 5 Å. PET-MAD-S ranked up to 12 unlike atoms that have enough within that reach, mostly with only their own and the nearest others, and DFT relaxed what the easiest of those left behind. That had no further search, so each value is an upper bound on its reaction's energy in this cell. A lone atom was taken from a modified site. Bonds and moves are net changes, since a like atom can drop into the hole. Only these products were tried.", "from_this_surface": [{"leaves_as": "ZrCl₃(g)", "its_unpaired_electrons_in_r²SCAN+rVV10": 1, "energy_eV": {"r²SCAN+rVV10": 2.78, "RPBE": 0.99, "rev-vdW-DF2": 2.76}, "methods_on_the_sign": "they agree", "bonds_cut": {"Zr–Cl": 3}, "its_ligands": "It had 3 of its 3 ligands already.", "atoms_tried": 6, "largest_move_of_the_rest_Å": 0.36, "doubts": ["Some of these results are doubtful; see the notes after them."], "notes_on_the_results": {"doubts": ["In r²SCAN+rVV10 the program warned of: density in vacuum.", "In RPBE the program warned of: density in vacuum.", "In rev-vdW-DF2 the program warned of: density in vacuum."]}}, {"leaves_as": "ZrCl₄(g)", "its_unpaired_electrons_in_r²SCAN+rVV10": 0, "energy_eV": {"r²SCAN+rVV10": 1.8, "RPBE": -0.33, "rev-vdW-DF2": 1.54}, "methods_on_the_sign": "they disagree, though the two with dispersion agree", "bonds_cut": {"Zr–Cl": 4}, "net_bonds_gained_by_the_rest": {"Zr–Cl": -1}, "its_ligands": "It had 4 of its 4 ligands, but by the net change it left 1 of those behind, and took 1 from other atoms.", "atoms_tried": 6, "largest_move_of_the_rest_Å": 1.3, "doubts": ["Some of these results are doubtful; see the notes after them."], "notes_on_the_results": {"doubts": ["In r²SCAN+rVV10 the program warned of: density in vacuum.", "In RPBE the program warned of: density in vacuum.", "In rev-vdW-DF2 the program warned of: density in vacuum."]}}], "from_the_starting_surface": [{"leaves_as": "Zr(g)", "its_unpaired_electrons_in_r²SCAN+rVV10": 4, "energy_eV": {"r²SCAN+rVV10": 8.88, "RPBE": 8.31, "rev-vdW-DF2": 9.48}, "methods_on_the_sign": "they agree", "bonds_cut": {"Zr–N": 5}, "atoms_tried": 1, "largest_move_of_the_rest_Å": 0.18}]}, "the_modified_layer": {"about": "All in r²SCAN+rVV10, as means over each group. For the surface's own atoms, two numbers are the values before and after the modification. Bonds are judged by distance. A back bond joins two of the starting surface's atoms, other than H and terminal groups, and counts as broken once it's 25% longer or another atom has gone into it. ICOHP (more negative for a stronger covalent bond, and not a bond energy) and the bond order ICOBI come from our DFT code's own, still provisional projection, and compare only between bonds of the same elements. Bader's charges are left out where their basins are in doubt. Löwdin's depend on the projection, and show only trends.", "added_atoms": [{"atoms": "4 Cl, bonded to 1 Zr", "height_over_those_Å": 1.28, "Bader_charge_e": -0.54, "Löwdin_charge_e": -0.21, "Cl–Zr": {"length_Å": 2.316, "ICOHP_eV": -5.7, "ICOBI": 1.14}}, {"atoms": "3 Cl, bonded to 3 Zr, with at least one of those over 0.6 Å above it", "height_over_those_Å": 0.6, "Bader_charge_e": -0.72, "Löwdin_charge_e": -0.32, "Cl–Zr": {"length_Å": 2.747, "range_Å": [2.67, 2.91], "ICOHP_eV": -2.16, "ICOBI": 0.32}}, {"atoms": "3 Cl, bonded to 2 Zr", "height_over_those_Å": 1.74, "Bader_charge_e": -0.65, "Löwdin_charge_e": -0.28, "Cl–Zr": {"length_Å": 2.594, "range_Å": [2.51, 2.62], "ICOHP_eV": -3.06, "ICOBI": 0.51}}, {"atoms": "1 Cl, bonded to 1 Zr, with at least one of those over 0.6 Å above it", "height_over_those_Å": -1.83, "Bader_charge_e": -0.62, "Löwdin_charge_e": -0.26, "Cl–Zr": {"length_Å": 2.376, "ICOHP_eV": -4.98, "ICOBI": 0.94}}, {"atoms": "1 Cl, bonded to 2 Zr, with at least one of those over 0.6 Å above it", "height_over_those_Å": 0.48, "Bader_charge_e": -0.67, "Löwdin_charge_e": -0.27, "Cl–Zr": {"length_Å": 2.557, "range_Å": [2.5, 2.62], "ICOHP_eV": -3.38, "ICOBI": 0.52}}], "lowest_and_highest_added_atom_over_the_starting_top_Å": [2.21, 5.5], "mean_distance_to_the_nearest_like_added_atom_Å": {"Cl": 3.37}, "the_surface's_atoms": [{"atoms": "2 Zr, bonded to 1 Cl of the added atoms", "rise_Å": 0.11, "Bader_charge_e": [1.99, 2.34], "change_of_Löwdin_charge_e": 0.25, "back_bonds_an_atom": {"before": 5.0, "kept": 5.0}, "kept_back_bonds": {"to": "N", "length_Å": [2.268, 2.242], "ICOHP_eV": [-3.68, -3.97], "ICOBI": [0.581, 0.616]}}, {"atoms": "4 Zr, bonded to 2 Cl of the added atoms", "rise_Å": 0.42, "Bader_charge_e": [1.99, 2.36], "change_of_Löwdin_charge_e": 0.3, "back_bonds_an_atom": {"before": 5.0, "kept": 5.0}, "kept_back_bonds": {"to": "N", "length_Å": [2.268, 2.329], "ICOHP_eV": [-3.69, -3.51], "ICOBI": [0.581, 0.556]}}, {"atoms": "2 lifted Zr, bonded to 6 Cl of the added atoms", "rise_Å": 4.28, "Bader_charge_e": [1.99, 2.4], "change_of_Löwdin_charge_e": 0.21, "back_bonds_an_atom": {"before": 5.0, "kept": 0.0, "broken": 5.0}}], "broken_back_bonds_in_the_cell": 10}, "levels_eV": {"work_function_before_and_after": {"r²SCAN+rVV10": [2.29, 5.13], "RPBE": [2.13, 4.99], "rev-vdW-DF2": [2.72, 5.29]}, "its_change": {"r²SCAN+rVV10": 2.84, "RPBE": 2.86, "rev-vdW-DF2": 2.56}}, "other_structures": {"others_that_r²SCAN+rVV10_relaxed_to_within_0.01_to_0.2_eV_a_cell": 1, "some_with_other_sites_or_bonds (which needn't be the next lowest)": [{"r²SCAN+rVV10_energy_above_this_one_eV_a_cell": -0.01, "added_atoms": "4 Cl bonded to 1 Zr; 4 Cl bonded to 2 Zr, with at least one of those over 0.6 Å above it; 3 Cl bonded to 2 Zr; 1 Cl bonded to 3 Zr, with at least one of those over 0.6 Å above it. Broken bonds of the surface's own: 10."}]}, "structure": {"about": "Relaxed in r²SCAN+rVV10, in Cartesian Å, and without its 32 deepest atoms.", "cell": [[9.154, 0.0, 0.0], [0.0, 9.154, 0.0], [0.0, 0.0, 26.0]], "added": ["Cl 4.07 3.67 14.42", "Cl 0.66 2.71 14.38", "Cl 8.19 8.69 14.27", "Cl 7.16 5.30 14.23", "Cl 1.46 6.12 14.19", "Cl 0.07 4.61 11.53", "Cl 2.52 2.10 11.50", "Cl 1.14 7.95 11.42", "Cl 3.41 5.57 11.42", "Cl 5.80 3.41 11.29", "Cl 8.15 1.23 11.25", "Cl 6.91 7.13 11.13"], "others": ["Zr 2.17 3.95 13.14", "Zr 8.40 6.79 12.96", "Zr 6.84 2.20 9.24", "Zr 9.04 8.99 9.23", "Zr 4.77 4.61 9.21", "Zr 2.36 6.96 9.08", "Zr 2.32 2.26 8.89", "Zr 9.11 4.64 8.87", "N 2.20 4.51 8.77", "N 2.05 0.01 8.76", "N 0.04 2.38 8.75", "N 4.35 6.61 8.74", "N 4.53 2.50 8.73", "N 0.18 6.83 8.72", "N 6.90 4.37 8.71", "N 7.09 0.23 8.69", "Zr 4.62 6.89 6.77", "Zr 6.84 9.14 6.73", "N 2.30 2.28 6.68", "N 2.31 6.88 6.67", "N 9.15 4.59 6.66", "Zr 4.61 2.27 6.66", "Zr 2.31 9.14 6.65", "Zr 9.12 6.90 6.62", "Zr 6.84 4.60 6.62", "N 4.59 4.59 6.62", "Zr 2.32 4.60 6.61", "Zr 9.12 2.26 6.61", "N 9.14 9.14 6.61", "N 6.86 2.28 6.60", "N 4.58 9.15 6.51", "N 6.86 6.87 6.51"]}, "second_search": {"method": "A random sample of series was searched again, twice as hard and from another seed, with the same DFT. The rest of this record is the first search's.", "lowest_structure_in_r²SCAN+rVV10": "Back bonds broken in the cell: 10. Added atoms that lie beneath a neighbour: 5. Atoms other than H, N, O, S and halogens that lie over 1.2 Å from the starting places that they best match: 2 Zr (up to 6.4 Å; 2 lifted by over 1.5 Å, and at most 4.4).", "mean_energy_of 1/2 Cl₂(g) → Cl(surface), eV": {"r²SCAN+rVV10": -2.47, "RPBE": -1.89, "rev-vdW-DF2": -2.14}, "change_of_the_work_function_eV": {"r²SCAN+rVV10": 2.85, "RPBE": 2.87, "rev-vdW-DF2": 2.57}}, "notes_on_the_results": {"doubts": ["In r²SCAN+rVV10 the program warned of: density in vacuum.", "In RPBE the program warned of: density in vacuum.", "In rev-vdW-DF2 the program warned of: density in vacuum.", "In r²SCAN+rVV10 the work function of the slab's held back has moved by -0.26 eV (10%), so the slab is thin for this layer."]}, "run_times": ["r²SCAN+rVV10 relaxation of the starting surface in our DFT code, with other functionals' single points (64 atoms): 1,320 s on 16 vCPUs (AMD EPYC).", "r²SCAN+rVV10 relaxations of a gas in our DFT code, with other functionals' single points, 7 runs (1 to 5 atoms): 29 to 553 s each on 8 vCPUs (AMD EPYC, AMD EPYC 9755, Intel Xeon).", "relaxations with the treatment undone, on the learned potential PET-MAD-S (1.6): 21 s on 32 vCPUs (AMD EPYC).", "r²SCAN+rVV10 relaxations of the surfaces that products leave behind, in our DFT code, with other functionals' single points, 2 runs (63 to 71 atoms): 654 to 1,277 s each on 32 vCPUs (AMD EPYC, Intel Xeon).", "basin hopping on the learned potentials PET-MAD-XS and PET-MAD-S (1.6), 4 runs (76 atoms): 1,460 to 3,703 s each on 16 vCPUs (AMD EPYC, Intel Xeon).", "random changes to structures, with no calculation, 2 runs: 7 to 8 s each on 4 vCPUs (AMD EPYC, Intel Xeon).", "relaxations with a learned potential, and not DFT, 4 runs (76 atoms): 1 to 21 s each on one shared H100.", "r²SCAN+rVV10 relaxations of a coverage's candidates in our DFT code, with other functionals' single points, 5 runs (76 atoms): 1,163 to 4,588 s each on 32 vCPUs (AMD EPYC, AMD EPYC 9755, Intel Xeon).", "a look for atoms to remove, on the learned potential PET-MAD-S (1.6): 62 s on 32 vCPUs (AMD EPYC 9755)."]}